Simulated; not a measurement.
{"formula": "CaMg9Ga3", "space_group": "C2/m", "property": "relaxed structure and formation energy", "method": {"name": "r²SCAN", "program": "dft", "known_error": "On alloys and other crystals with few anions or none in our tests, it missed measured formation enthalpies by 0.05 eV per atom and volumes by 1.5% on average. Its competing phases and elements may have used any of our builds. Put on one zero, their energies agreed within 0.13 meV per atom in nine of ten, but about one magnetic run in fifty ended in another state."}, "notes": ["A learned potential took the relaxation's first steps, and DFT finished it. No distortion of lower symmetry was looked for, except any that an order of spins or orbitals brings, so the crystal may be unstable against one.", "The hull is built from a list of measured and predicted phases of these elements, in the same method. Most of those were relaxed by a learned potential and then loosely by DFT, which in a few left the potential's cell as it was.", "The states at the Fermi level are averaged over about 0.1 eV.", "A label such as Mg1 counts that element's sites, in the structure's order.", "The formation energy is relative to fcc Ca, hcp Mg and α-Ga.", "Our list of phases has no other structure of this formula, so none was compared."], "structure": {"cell": {"a": 5.679, "b": 14.098, "c": 7.533, "beta": 110.98}, "sites": [["Ca", "2a", 0, 0, 0], ["Mg", "2c", 0, 0, 0.5], ["Mg", "8j", 0.1003, 0.3905, 0.2119], ["Mg", "8j", 0.1686, 0.1782, 0.3448], ["Ga", "2d", 0, 0.5, 0.5], ["Ga", "4e", 0.25, 0.25, 0]], "relaxed_in": "r²SCAN", "before_relaxation": {"source": "a calculated one from the Alexandria database", "space_group": "C2/m", "cell": {"a": 5.708, "b": 14.274, "c": 7.533, "beta": 110.16}, "sites": [["Ca", "2a", 0, 0, 0], ["Mg", "2c", 0, 0, 0.5], ["Mg", "8j", 0.1017, 0.3915, 0.2135], ["Mg", "8j", 0.1671, 0.1774, 0.3483], ["Ga", "2d", 0, 0.5, 0.5], ["Ga", "4e", 0.25, 0.25, 0]]}}, "values": {"formation_energy_eV_per_atom": -0.134, "energy_above_hull_meV_per_atom": 44, "cohesive_energy_eV_per_atom": 2.13, "band_gap_eV": 0.0, "states_at_fermi_level_per_eV_per_atom": 0.42, "unenhanced_sommerfeld_coefficient_mJ_per_K2_per_mol_of_atoms": 1.0, "density_g_per_cm3": 2.76, "volume_Å3_per_atom": 21.66, "magnetic_order": "none", "dimensions_of_bonding": 3, "is_polar": false, "nearest_neighbours_Å": {"Ga–Ga": 2.84, "Mg–Ga": 2.84, "Ca–Mg": 3.49}, "neighbours": {"Ca": "14 Mg (4 at 3.49, 8 at 3.56 and 2 at 3.77 Å) and 6 Ga (4 at 3.80 and 2 at 3.82 Å)", "Mg1": "2 Ga at 2.84 Å, 8 Mg (4 at 2.95 and 4 at 3.07 Å) and 2 Ca at 3.77 Å [icosahedron]", "Mg2": "3 Ga (2 at 2.86 and 1 at 2.88 Å), 7 Mg at 2.95 to 3.27 Å and 2 Ca at 3.56 Å [distorted icosahedron]", "Mg3": "3 Ga (1 at 2.97, 1 at 3.00 and 1 at 3.11 Å), 10 Mg at 2.98 to 3.65 Å and 1 Ca at 3.49 Å", "Ga1": "10 Mg (2 at 2.84, 4 at 2.88 and 4 at 3.11 Å) and 2 Ca at 3.82 Å [icosahedron]", "Ga2": "2 Ga at 2.84 Å, 8 Mg (4 at 2.86, 2 at 2.97 and 2 at 3.00 Å) and 2 Ca at 3.80 Å [icosahedron]"}, "lowest_mixture_of_other_formulas": [{"formula": "CaMg2Ga2", "space_group": "I4/mmm", "share_of_atoms": 0.385, "formation_energy_eV_per_atom": -0.363, "structure_is_from": "Alexandria"}, {"formula": "Mg", "share_of_atoms": 0.346}, {"formula": "Mg5Ga2", "space_group": "Ibam", "share_of_atoms": 0.269, "formation_energy_eV_per_atom": -0.142, "structure_is_from": "the Materials Project"}], "energy_above_that_mixture_meV_per_atom": 44}, "notes_on_the_results": {"notes": ["The relaxed crystal is itself among the listed phases, one from Alexandria.", "No moments survive from a start with parallel spins."]}, "run_times": {"relaxation_and_ground_state": ["The learned potential PET-MAD, first guess at the structure, which DFT may not use (13 atoms): 12 s on 4 vCPUs (AMD EPYC).", "r²SCAN single point, 2 runs (13 atoms): 13 s (144 k-points, light settings) and 19 s (36 k-points, spin-polarised) on 4 vCPUs (AMD EPYC).", "r²SCAN single point, 2 runs (13 atoms): 10 s (144 k-points, spin-polarised, light settings) and 15 s (375 k-points) on 16 vCPUs (AMD EPYC).", "r²SCAN relaxation, 2 runs (13 atoms, 4 steps): 13 s (160 k-points) and 23 s (375 k-points) on 16 vCPUs (AMD EPYC).", "r²SCAN single point with band energies (13 atoms, 192 k-points, bands at 243 k-points): 15 s on 16 vCPUs (AMD EPYC).", "Together these used 23 vCPU-minutes."]}}